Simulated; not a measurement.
{"formula": "GdC6N9", "space_group": "Cmcm", "property": "band gap", "method": {"name": "HSE06, without phonons or spin–orbit coupling", "program": "dft", "known_error": "In our tests on crystals other than halides to which it gave 4 to 6 eV, HSE06 missed 14 measured band gaps by 0.4 eV on average, nearly always too narrow, and 28 edges of absorption by as much, either way."}, "notes": ["HSE06 with spin–orbit coupling isn't set up here for magnets.", "The remaining notes are on the crystal's structure and ground state.", "r²SCAN can choose the wrong magnetic order, or give one to a crystal that really has none."], "caution": "The crystal's structure or ground state is in some doubt; see the notes after the results.", "structure": {"cell": {"a": 7.714, "b": 11.497, "c": 10.264}, "sites": [["Gd", "4c", 0, 0.2137, 0.25], ["C", "8g", 0.1452, 0.9123, 0.25], ["C", "16h", 0.1462, 0.3562, 0.5527], ["N", "4c", 0, 0.9692, 0.25], ["N", "8f", 0, 0.3455, 0.0082], ["N", "8g", 0.2199, 0.3668, 0.25], ["N", "16h", 0.2162, 0.1378, 0.0991]], "relaxed_in": "r²SCAN", "starting_structure": "a calculated one from the Materials Project"}, "values": {"band_gap_eV": 4.74, "gap_type": "direct", "valence_top_at": "Γ", "conduction_bottom_at": "Γ", "least_direct_gap_eV": 4.74, "band_gap_with_spin_orbit_eV": null}, "ground_state": {"method": "r²SCAN", "program": "dft", "energy_above_hull_meV_per_atom": 288, "band_gap_eV": 3.67, "magnetic_order": "ferromagnetic", "kind_of_order_is_decided_in_this_method": false}, "notes_on_the_results": {"notes": ["Both edges belong to the majority spin.", "The remaining notes are on the crystal's structure and ground state.", "The magnetic order is undecided, since the lowest states are too close to rank with confidence.", "The gap depends on the order: in r²SCAN and on the same k-points, another state, with opposed spins and no net moment, has a gap that is 0.05 eV wider."]}, "run_times": {"this_property": ["HSE06 single point with band energies (32 atoms, 16 k-points, bands at 3 k-points, spin-polarised): 46 s on 16 vCPUs (AMD EPYC)."]}}